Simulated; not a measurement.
{"formula": "KCu7CdO2(SeO3)2Cl9", "space_group": "C2/m", "property": "band gap", "method": {"name": "HSE06, without phonons or spin–orbit coupling", "program": "dft", "known_error": "In our tests on nine magnetic oxides of copper, HSE06's gap was always wider than the measured one, by 1.4 eV on average."}, "notes": ["Excitations within a partly filled d shell can absorb light far below this gap.", "Coordinates of k are in the reciprocal axes of the conventional cell.", "The remaining notes are on the crystal's structure and ground state.", "r²SCAN binds monovalent Cu in oxides too weakly against divalent Cu and the metal, by about 0.1 eV for each Cu atom in our test against measurement. So it makes Cu₂O unstable against CuO and Cu, though the real one is stable. r²SCAN binds monovalent Cu in halides too weakly against divalent Cu and the metal, by 0.3 to 0.5 eV for each Cu atom in our tests against measurement. So it makes the real CuCl, CuBr and CuI unstable, and halides with less Cu too stable.", "r²SCAN can choose the wrong magnetic order, or give one to a crystal that really has none."], "structure": {"cell": {"a": 15.255, "b": 8.769, "c": 15.563, "beta": 90.4}, "sites": [["K", "4i", 0.0014, 0, 0.25], ["Cu", "4i", 0.3333, 0, 0.7495], ["Cu", "4i", 0.4523, 0, 0.9088], ["Cu", "4i", 0.4527, 0, 0.5914], ["Cu", "8j", 0.2268, 0.3223, 0.0911], ["Cu", "8j", 0.2274, 0.3225, 0.4087], ["Cd", "2a", 0, 0, 0], ["Cd", "2c", 0, 0, 0.5], ["O", "4i", 0.3327, 0, 0.8729], ["O", "4i", 0.3342, 0, 0.6265], ["O", "4i", 0.4312, 0, 0.4524], ["O", "4i", 0.4317, 0, 0.0437], ["O", "8j", 0.2148, 0.3523, 0.9535], ["O", "8j", 0.2156, 0.3527, 0.544], ["Se", "4i", 0.3323, 0, 0.4014], ["Se", "4i", 0.3349, 0, 0.099], ["Cl", "4i", 0.1374, 0, 0.599], ["Cl", "4i", 0.1412, 0, 0.8981], ["Cl", "4i", 0.4922, 0, 0.7581], ["Cl", "8j", 0.0647, 0.2159, 0.3995], ["Cl", "8j", 0.0738, 0.2038, 0.0988], ["Cl", "8j", 0.2453, 0.2605, 0.2546]], "relaxed_in": "r²SCAN", "starting_structure": "a measured one from the Crystallography Open Database"}, "values": {"band_gap_eV": 2.89, "gap_type": "indirect", "valence_top_at": "zone-boundary point k = (0.5, 0.5, −0.5)", "conduction_bottom_at": "Γ", "least_direct_gap_eV": 3.01, "least_direct_gap_at": "zone-boundary point k = (0.5, 0.5, 0)", "sizes_of_the_largest_moments_within_atomic_spheres_μB": {"Cu": 0.74, "O": 0.14}}, "ground_state": {"method": "r²SCAN", "program": "dft", "energy_above_hull_meV_per_atom": 11, "band_gap_eV": 0.74, "magnetic_order": "antiferromagnetic"}, "notes_on_the_results": {"notes": ["The remaining notes are on the crystal's structure and ground state.", "The crystal's relaxation began in space group P6_3/mmc with 56 atoms in the primitive cell, and didn't keep that symmetry."]}, "run_times": {"this_property": ["HSE06 single point with band energies (56 atoms, 4 k-points, bands at 5 k-points, spin-polarised): 5.0 min on 32 vCPUs (Intel Xeon)."]}}